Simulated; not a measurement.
{"formula": "MnN", "space_group": "P-1", "property": "electric field gradients and quadrupole couplings", "method": {"name": "r²SCAN", "program": "dft", "known_error": "In our tests on 74 crystals, none a known magnet or with a U, 83 quadrupole couplings lay typically 10% from the measured ones, but small ones can be far off, and in four salts with nearly degenerate d orbitals Fe's Mössbauer splittings were mostly 1.6 to 3 times too large."}, "notes": ["The gradients are for atoms at rest. Vzz is the tensor's principal value of largest size. A coupling is the size of eQVzz/h, for the isotope's tabulated quadrupole moment Q (Stone, IAEA, INDC(NDS)-0833, 2021). A site's number counts its element's sites in the structure's order.", "The gradients are those of the magnetic state, whose order, uneven filling of the orbitals or slight distortion can give a site a gradient or an asymmetry that the structure's symmetry forbids. Where it makes a site's atoms differ, the largest is given. An NQR line leaves out the hyperfine field of that order, which would split it.", "The remaining notes are on the crystal's structure and ground state.", "r²SCAN can choose the wrong magnetic order, or give one to a crystal that really has none."], "caution": "The crystal's structure or ground state is in some doubt; see the notes after the results.", "structure": {"cell": {"a": 3.914, "b": 5.124, "c": 5.234, "alpha": 85.98, "beta": 68.38, "gamma": 68.37}, "sites": [["Mn", "2i", 0.1248, 0.2082, 0.044], ["Mn", "2i", 0.3137, 0.5757, 0.3141], ["N", "2i", 0.1818, 0.4438, 0.691], ["N", "2i", 0.3627, 0.7981, 0.9773]], "relaxed_in": "r²SCAN", "starting_structure": "a calculated one from the Alexandria database"}, "values": {"sites": {"Mn1": {"Vzz_1e21_V_per_m2": -3.03, "asymmetry": 0.52, "Vzz_axis": "towards a neighbouring N", "isotope": "55Mn", "quadrupole_coupling_size_MHz": 24.2, "highest_NQR_line_MHz": 6.92}, "Mn2": {"Vzz_1e21_V_per_m2": 4.09, "asymmetry": 0.34, "Vzz_axis": "at 88° to its shortest bond (to N)", "isotope": "55Mn", "quadrupole_coupling_size_MHz": 32.7, "highest_NQR_line_MHz": 9.59}, "N1": {"Vzz_1e21_V_per_m2": 0.6, "asymmetry": 0.46, "isotope": "14N", "quadrupole_coupling_size_MHz": 0.296, "highest_NQR_line_MHz": 0.256}, "N2": {"Vzz_1e21_V_per_m2": 0.71, "asymmetry": 0.61, "isotope": "14N", "quadrupole_coupling_size_MHz": 0.352, "highest_NQR_line_MHz": 0.317}}}, "ground_state": {"method": "r²SCAN", "program": "dft", "energy_above_hull_meV_per_atom": 68, "magnetic_order": "antiferromagnetic"}, "notes_on_the_results": {"notes": ["By Löwdin's projections, Mn1's d orbitals hold 5.35 electrons, and dxy + dx²−y² − (dxz + dyz)/2 − dz² is +0.01, with z along the axis of Vzz; Mn2's d orbitals hold 5.32 electrons, and dxy + dx²−y² − (dxz + dyz)/2 − dz² is −0.24, with z along the axis of Vzz. These counts move charge from anions to cations, so they compare only between sites with like neighbours, and to about 0.03 electron. A positive imbalance makes Vzz more positive, but uneven p orbitals, which aren't counted, often outweigh it.", "The remaining notes are on the crystal's structure and ground state.", "The crystal's relaxation began in space group I4/m with 8 atoms in the primitive cell, and didn't keep that symmetry.", "The crystal lies 68 meV per atom above another structure of this formula, one from the Materials Project in space group Fm-3m.", "Without a U, the gap in r²SCAN of a compound with moments on an open d shell can be several times too narrow."]}, "run_times": {"this_property": ["r²SCAN single point with electric field gradients (16 atoms, 240 k-points, spin-polarised): 18 s on 16 vCPUs (AMD EPYC).", "r²SCAN single point (16 atoms, 240 k-points, spin-polarised): 39 s on 16 vCPUs (AMD EPYC).", "Together these used 15 vCPU-minutes."]}}